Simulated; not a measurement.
{"formula": "Cs2NaBi", "space_group": "Cmcm", "property": "band gap", "method": {"name": "HSE06, without phonons or spin–orbit coupling, but for the values that name the coupling", "program": "dft", "known_error": "In our tests on 56 compounds of Tl, Pb or Bi, HSE06 without spin–orbit coupling missed the measured gap by 0.5 eV on average, and was usually too wide."}, "notes": ["HSE06's band edges were sought on its k-mesh, at points where the ground state's bands lie at or near their edges, and where its own levels pointed to a narrower gap. So a place that symmetry doesn't fix is usually taken from those bands, and is only rough.", "The change that spin–orbit coupling makes to the gap is from HSE06 made self-consistent with it.", "The gap with the coupling is the one to compare with measurement.", "In our tests on 16 gaps under 4 eV, HSE06 with the coupling was 0.2 eV narrower than measured on average, and it can be 1 eV narrower in an ionic crystal.", "Coordinates of k are in the reciprocal axes of the conventional cell.", "The remaining notes are on the crystal's structure and ground state.", "The ground state's two gaps alone don't show whether spin–orbit coupling has inverted the bands."], "caution": "Some of these results are doubtful; see the notes after them.", "values": {"band_gap_eV": 0.67, "gap_type": "indirect", "valence_top_at": "near k = (0.28, 0.04, 0.47)", "conduction_bottom_at": "Γ", "least_direct_gap_eV": 0.82, "least_direct_gap_at": "Γ", "band_gap_with_spin_orbit_eV": 0.27, "least_direct_gap_with_spin_orbit_eV": 0.4}, "structure": {"cell": {"a": 11.753, "b": 9.691, "c": 6.888}, "sites": [["Cs", "8g", 0.1682, 0.3694, 0.25], ["Na", "4a", 0, 0, 0], ["Bi", "4c", 0, 0.7377, 0.25]], "relaxed_in": "r²SCAN+rVV10", "starting_structure": "a calculated one from the Alexandria database"}, "ground_state": {"method": "r²SCAN+rVV10", "program": "dft", "energy_above_hull_meV_per_atom": 14, "band_gap_eV": 0.55, "band_gap_with_spin_orbit_eV": 0.24, "magnetic_order": "none"}, "notes_on_the_results": {"notes": ["In so narrow a gap the coupling may have inverted the bands, which this calculation doesn't check.", "The remaining notes are on the crystal's structure and ground state.", "The crystal lies 14 meV per atom above another structure of this formula, one from OQMD in space group P6_3/mmc."]}, "run_times": {"this_property": ["HSE06 single point with band energies, 2 runs (8 atoms): 20 s (36 k-points, bands at 5 k-points) and 33 s (3×3×3 k-mesh, bands at 6 k-points) on 16 vCPUs (Intel Xeon).", "HSE06+SOC single point with band energies, 2 runs (8 atoms, 3×3×3 k-mesh): 3.0 min (bands at 2 k-points) and 4.3 min (bands at 5 k-points) on 16 vCPUs (Intel Xeon).", "Together these used 2.2 vCPU-hours."]}}